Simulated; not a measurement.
{"formula": "LaSbO4", "space_group": "C2/c", "property": "band gap under pressure", "method": {"name": "r²SCAN, from cells of slightly less and more volume with the shape and atoms relaxed, at 0 K", "program": "dft", "known_error": "In our tests of r²SCAN on nine mostly stiff crystals without moments, the gap's dE/d ln V was on average 1.0 eV from the measured one and its dE/dP 7 meV per GPa, though a soft crystal's error per GPa can be many times that."}, "notes": ["The slopes leave out spin–orbit coupling, which can change them.", "The remaining notes are on the crystal's structure and ground state.", "The gap in r²SCAN is typically 20 to 30% too narrow, by our tests."], "caution": "The crystal's structure or ground state is in some doubt; see the notes after the results.", "values": {"gap_slope_with_pressure_meV_per_GPa": 27.6, "gap_slope_with_log_volume_eV": -3.65, "least_direct_gap_slope_with_log_volume_eV": -3.55, "hydrostatic_bulk_modulus_GPa": 132}, "structure": {"cell": {"a": 7.2, "b": 11.349, "c": 5.107, "beta": 126.56}, "sites": [["La", "4e", 0, 0.1436, 0.25], ["Sb", "4e", 0, 0.587, 0.25], ["O", "8f", 0.1506, 0.2959, 0.664], ["O", "8f", 0.2143, 0.4666, 0.2128]], "relaxed_in": "r²SCAN", "starting_structure": "a calculated one from the Alexandria database"}, "ground_state": {"method": "r²SCAN", "program": "dft", "energy_above_hull_meV_per_atom": 43, "band_gap_eV": 3.11, "band_gap_with_spin_orbit_eV": 3.11, "magnetic_order": "none"}, "notes_on_the_results": {"notes": ["With 2% less and more volume (steps of 0.02 in ln V), and the shape and atoms relaxed, the pressure changes by +2.76 and −2.52 GPa, which is a bulk modulus of 132 GPa. Each 1% of volume changes a by 0.24%, b by 0.49% and c by 0.20%, and the angles too.", "The r²SCAN gap changes by +75 meV when squeezed and by −71 meV when stretched, so dE/d ln V is −3.65 eV and dE/dP is 27.6 meV per GPa.", "The least direct gap changes by +73 meV when squeezed and by −69 meV when stretched, so its dE/d ln V is −3.55 eV and its dE/dP is 26.8 meV per GPa.", "The remaining notes are on the crystal's structure and ground state.", "The crystal lies 43 meV per atom above another structure of this formula, one from the Materials Project in space group P2_1/c."]}, "run_times": {"this_property": ["r²SCAN relaxation in a fixed cell, 7 runs (12 atoms, 240 k-points): from 7 s (4 steps) to 19 s (5 steps) on 16 vCPUs, summing to 91 s.", "r²SCAN single point with band energies, 3 runs (12 atoms, 60 k-points, bands at 67 k-points): 15 s each on 4 vCPUs (Intel Xeon), summing to 45 s.", "Together these used 27 vCPU-minutes."]}}